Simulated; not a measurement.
{"material": "an amorphous solid of 12.5% H, 87.5% Si by atoms, at 2.4 g/cm³", "nominal_atomic_percent": {"H": 12.5, "Si": 87.5}, "how_its_cells_were_made": "Learned potentials (NEPs) cooled 6 melts of about 112 atoms (starting temperature 1900 to 2000 K) at 4.4 to 280 K/ps, at the stated density. Of several coolings of each, the amorphous one of lowest energy was annealed by the learned potential PET-MAD. The amorphous ones were 4 from NEP89 and 2 from the NEP fitted to PBEsol. VASP, in r²SCAN+rVV10 without spin, then relaxed each glass's atoms at 0 K. Springs hindered gas molecules from forming while it was hot. The density is an input. So fast a quench leaves far more dangling bonds than a real film has, and the composition may really crystallise or unmix.", "cell": "Number 6 of 6. One cell's values scatter about the glass's.", "atoms_in_the_cell": {"H": 14, "Si": 98}, "structure": {"method": "A learned potential's quench, last relaxed in r²SCAN+rVV10 by our DFT code.", "cubic_cell_side_angstrom": 12.416, "positions_angstrom": {"H": [[11.63, 2.75, 1.97], [8.9, 3.41, 2.12], [9.94, 3.28, 3.58], [2.28, 5.08, 9.25], [2.55, 4.57, 11.65], [4.53, 7.4, 9.27], [9.98, 3.43, 0.45], [1.31, 4.56, 3.18], [10.71, 0.83, 0.03], [0.58, 0.18, 12.23], [11.96, 4.38, 1.86], [11.59, 2.98, 10.49], [6.15, 6.09, 10.19], [1.45, 2.21, 11.36]], "Si": [[7.23, 7.5, 0.27], [6.43, 6.53, 6.93], [4.12, 8.84, 9.18], [8.17, 8.76, 5.0], [3.68, 4.56, 9.09], [1.23, 2.86, 8.03], [7.19, 9.76, 9.18], [8.4, 0.7, 8.38], [8.31, 11.95, 11.82], [2.25, 10.63, 5.45], [9.6, 0.32, 4.9], [3.25, 1.29, 4.56], [6.38, 11.96, 4.68], [10.76, 10.65, 9.01], [12.35, 1.03, 7.53], [11.44, 10.16, 0.27], [5.22, 0.47, 1.22], [6.54, 5.07, 3.21], [8.31, 10.97, 5.56], [9.51, 1.1, 10.37], [6.4, 2.81, 3.46], [1.01, 11.19, 3.56], [5.36, 3.96, 12.19], [0.13, 3.91, 9.82], [8.08, 2.19, 2.03], [10.85, 3.51, 4.74], [4.28, 2.55, 6.21], [5.13, 8.6, 0.46], [0.42, 11.55, 11.15], [0.63, 3.64, 4.14], [4.64, 10.02, 11.11], [4.85, 5.62, 10.75], [1.08, 8.97, 0.55], [6.23, 0.74, 9.12], [5.51, 9.74, 7.61], [8.76, 10.83, 7.85], [3.04, 12.41, 8.85], [9.31, 4.78, 8.47], [3.48, 3.52, 1.13], [2.27, 8.35, 5.31], [0.48, 7.83, 3.91], [7.08, 5.19, 0.85], [11.58, 9.79, 3.91], [6.45, 2.58, 10.62], [1.83, 8.53, 9.05], [4.38, 2.07, 2.69], [8.47, 1.83, 6.36], [3.14, 5.78, 1.67], [6.36, 1.77, 5.48], [11.39, 5.69, 8.91], [4.41, 5.89, 3.59], [1.39, 11.67, 7.35], [3.11, 0.0, 0.43], [1.19, 5.13, 11.44], [3.65, 6.99, 12.15], [8.64, 3.34, 10.24], [1.18, 7.06, 1.91], [7.06, 1.36, 0.1], [1.0, 1.13, 4.01], [2.4, 10.58, 1.73], [0.19, 9.77, 7.94], [1.44, 4.22, 6.17], [12.3, 5.46, 0.93], [4.23, 5.87, 7.29], [0.25, 1.69, 1.89], [2.22, 7.14, 7.27], [1.94, 2.01, 0.35], [1.45, 7.52, 11.1], [4.9, 11.97, 7.61], [11.43, 7.36, 10.61], [9.19, 7.45, 1.69], [11.22, 0.03, 1.21], [9.37, 0.41, 2.61], [7.72, 5.49, 5.2], [6.17, 11.18, 2.49], [8.2, 6.82, 8.48], [4.31, 8.11, 4.22], [8.34, 11.01, 1.62], [9.21, 8.48, 7.07], [9.21, 6.91, 4.05], [4.45, 9.6, 2.43], [11.32, 8.88, 6.15], [3.43, 2.31, 8.43], [10.07, 9.53, 2.09], [8.14, 8.08, 10.5], [10.41, 6.34, 0.02], [4.23, 11.77, 5.39], [11.54, 0.32, 9.61], [6.0, 8.48, 5.75], [11.55, 1.35, 5.41], [9.11, 4.45, 12.23], [9.19, 4.03, 6.28], [3.66, 4.65, 5.48], [10.19, 9.31, 10.79], [6.43, 11.39, 10.6], [2.74, 11.35, 10.87], [0.17, 5.99, 6.94], [11.33, 6.73, 5.14]]}}, "density": {"method": "It's an input.", "g_per_cm3": 2.4}, "pressure": {"method": "The static pressure at that density, in r²SCAN+rVV10 by our DFT code.", "known_error": "It was within 1.5 GPa of VASP's in 19 films. It depends on the quench, and isn't a prediction of a deposited film's stress.", "gpa": 5.1}, "thermal_conductivity": {"method": "Calculated by the harmonic theory of Allen and Feldman, in r²SCAN+rVV10 without spin, by our plane-wave PAW DFT code. That relaxed the cell's atoms again at its volume, to 0.003 eV/Å, and found its force constants by perturbation theory, at 500 eV and the k-point (¼, ¼, ¼). They were interpolated to 4×4×4 wavevectors. The long-ranged forces of the Born charges are left out in this cell, where the filled and empty levels at that k-point, which may be a defect's, lie within 0.5 eV, and the levels there are smeared by 0.05 eV. A mode's diffusivity sums its couplings to the others by the heat flux, and we gave that sum's delta function a Gaussian's standard deviation of 1.1 meV, which is four spacings of the lower half of the modes. The modes have Bose–Einstein statistics, and the structure is frozen at every temperature. Anharmonicity, the long free paths of sound waves, any electrons' heat and a film's interfaces are left out.", "known_error": "It failed its check, and can read far too low. For 17 films of silicon nitride, silicon and carbon at room temperature, it gave a median 0.7 of the measured value, and 0.4 to 1.0 for eight in ten. It told them apart no better than one constant does. Hydrogenated silicon came out at a third of the measured value, and a bulk diamond-like carbon at under a tenth. Three carbon films read 0.8 to 1.5 at room temperature, and 0.4 to 0.9 at 100 K.", "cautions": ["Some of these results are doubtful; see the notes after them."], "at_300_k_w_per_m_k": 0.703, "along_x_y_and_z_at_300_k_w_per_m_k": [0.713, 0.614, 0.781], "by_temperature_w_per_m_k": {"100 K": 0.417, "150 K": 0.547, "200 K": 0.625, "250 K": 0.673, "300 K": 0.703, "400 K": 0.737, "500 K": 0.754, "600 K": 0.764}, "notes_on_the_results": {"cautions": ["In this cell, halving or doubling the Gaussian changes the value at 100 K by 12%."]}}, "run_times": ["r²SCAN+rVV10 relaxation, perturbation theory and Allen–Feldman sums in our DFT code (112 atoms): 1,719 s on 16 vCPUs (AMD EPYC)."]}